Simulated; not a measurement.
{"formula": "C8H11ClN4S", "space_group": "P-1", "property": "band gap", "method": {"name": "HSE06, without phonons or spin–orbit coupling, but for the values that name the coupling", "program": "dft", "known_error": ""}, "notes": ["HSE06's band edges were sought on its k-mesh, at points where the ground state's bands lie at or near their edges, and where its own levels pointed to a narrower gap. So a place that symmetry doesn't fix is usually taken from those bands, and is only rough.", "Coordinates of k are in the reciprocal axes of the conventional cell."], "structure": {"cell": {"a": 7.35, "b": 8.519, "c": 9.609, "alpha": 111.3, "beta": 92.18, "gamma": 114.67}, "sites": [["C", "2i", 0.1098, 0.295, 0.4788], ["C", "2i", 0.225, 0.7561, 0.8895], ["C", "2i", 0.2332, 0.7473, 0.033], ["C", "2i", 0.2619, 0.6325, 0.6454], ["C", "2i", 0.2648, 0.9102, 0.1556], ["C", "2i", 0.263, 0.2168, 0.8002], ["C", "2i", 0.2652, 0.0587, 0.006], ["C", "2i", 0.3216, 0.5342, 0.3889], ["H", "2i", 0.0049, 0.222, 0.3666], ["H", "2i", 0.0254, 0.2834, 0.568], ["H", "2i", 0.114, 0.0971, 0.7345], ["H", "2i", 0.2105, 0.2293, 0.4748], ["H", "2i", 0.2022, 0.4953, 0.2936], ["H", "2i", 0.221, 0.6219, 0.0445], ["H", "2i", 0.2751, 0.3449, 0.7915], ["H", "2i", 0.3498, 0.7757, 0.6525], ["H", "2i", 0.3859, 0.1862, 0.7592], ["H", "2i", 0.4026, 0.4503, 0.3468], ["H", "2i", 0.4284, 0.6849, 0.4319], ["N", "2i", 0.1987, 0.6015, 0.7629], ["N", "2i", 0.2302, 0.4941, 0.5109], ["N", "2i", 0.241, 0.915, 0.8779], ["N", "2i", 0.2793, 0.0667, 0.1487], ["S", "2i", 0.2864, 0.2689, 0.0006], ["Cl", "2i", 0.2954, 0.9187, 0.3406]], "relaxed_in": "r²SCAN+rVV10", "starting_structure": "a measured one from the Crystallography Open Database"}, "values": {"band_gap_eV": 3.84, "gap_type": "indirect", "valence_top_at": "Γ", "conduction_bottom_at": "near k = (0.44, −0.31, 0.09)", "least_direct_gap_eV": 3.93, "least_direct_gap_at": "Γ", "band_gap_with_spin_orbit_eV": 3.84}, "ground_state": {"method": "r²SCAN+rVV10", "program": "dft", "energy_above_hull_meV_per_atom": 242, "band_gap_eV": 3.09, "magnetic_order": "none"}, "notes_on_the_results": {"notes": ["Spin–orbit coupling doesn't change the gap in r²SCAN on this structure, and so is taken not to change HSE06's."]}, "run_times": {"this_property": ["HSE06 single point with band energies (50 atoms, 12 k-points, bands at 7 k-points): 25 s on 16 vCPUs (AMD EPYC).", "r²SCAN single point, 2 runs (50 atoms): 5 s (3×3×3 k-mesh) and 17 s (100 k-points) on 16 vCPUs (AMD EPYC).", "r²SCAN single point with band energies, 3 runs (50 atoms, 3×3×3 k-mesh): from 9 s (bands at 15 k-points) to 49 s (bands at 107 k-points) on 16 vCPUs, summing to 69 s.", "r²SCAN+SOC single point with band energies (50 atoms, 3×3×3 k-mesh, with a search for the band edges over many further k-points): 22 s on 16 vCPUs (AMD EPYC).", "Together these used 37 vCPU-minutes.", "Of these, the runs added for a study of the band edges with spin–orbit coupling (methods run: r²SCAN, r²SCAN+SOC) used 30 vCPU-minutes.", "A calculation may also rest on runs that weren't added for it."]}}